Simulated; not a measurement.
{"subject": "InAlP₂ with Cd on 3.12% of the In sites (3.4×10²⁰ cm⁻³)", "series": ["Dopants on 3.12% of the In sites of InAlP₂ (3.4×10²⁰ cm⁻³)", "Cd on In in InAlP₂"], "host": {"name": "InAlP₂", "space_group": "P-4m2", "conventional_vectors_ang": {"a": [0.0, -4.016, 0.0], "b": [4.016, 0.0, 0.0], "c": [0.0, 0.0, 5.694]}, "about": "Its lattice was relaxed beforehand in our DFT code, with r²SCAN. It's an ordered model of an alloy whose real crystals are usually disordered.", "conduction_edge_at": "M", "valence_edge_at": "Γ"}, "cell": {"about": "One neutral dopant in a periodic cell with the undoped lattice, so the dopants form an ordered array, all of them substitutional, with no pairs, clusters or compensating defects. It doesn't show whether so much can be dissolved, or how much of it would be active in a real sample. In particular, one neutral dopant can't form a negative DX centre by taking another's electron.", "formula": "In31Al32P64Cd", "nearest_dopants_apart_ang": 16.1, "vectors_ang": [[16.066, 0.0, 0.0], [0.0, 16.066, 0.0], [8.033, 8.033, 11.388]]}, "structure": {"method": "r²SCAN in VASP 6.6.1 (our patched build), on a k-mesh of 3×3×3, through Γ, with our own optimiser. PBEsol first relaxed 6 starts with no symmetry in a cell of 64 atoms: the dopant on its site, with its neighbours moved out or in, with a bond broken in either of two ways, and shaken. r²SCAN then relaxed the lowest few there, each with the symmetry that it nearly had, and the best once more with no symmetry and a bond stretched. The lowest, and up to three others that might be lower at this concentration, were then relaxed in this cell. A form with less symmetry is taken only if it's lower by about 0.03 eV. In r²SCAN, a dopant whose valence differs from the replaced atom's began with a moment, and unless one is given lost it, or was lower without it. A hybrid's own relaxation, which wasn't run, might trap a carrier that this leaves free.", "site": "In site, beside 4 P", "point_group": "-42m", "keeps_the_site's_symmetry": true, "dopant's_move_ang": 0.0, "bonds_ang": ["P 2.544", "P 2.544", "P 2.544", "P 2.544"], "the_replaced_atom's_bonds_ang": ["P 2.538", "P 2.538", "P 2.538", "P 2.538"], "atoms_near_the_dopant_ang": ["Cd 0.000 0.000 0.000", "P -1.999 0.000 -1.573", "P 0.000 1.999 1.573", "P 0.000 -1.999 1.573", "P 1.999 0.000 -1.573", "In 0.000 3.982 0.013", "In 0.000 -3.982 0.013", "In 3.981 0.000 -0.013", "In -3.981 0.000 -0.013", "Al 1.993 2.011 2.845", "Al -2.011 -1.993 -2.845", "Al -2.011 1.993 -2.845", "Al 1.993 -2.011 2.845", "Al 2.011 -1.993 -2.845", "Al 2.011 1.993 -2.845", "Al -1.993 2.011 2.845", "Al -1.993 -2.011 2.845"]}, "lattice_strain": {"method": "r²SCAN in VASP 6.6.1 (our patched build): the doped cell's stress, less the undoped cell's and corrected for the plane waves' cutoff and the forces left on its atoms, over the host's stiffness. This is the strain that would free the cell, to first order, averaged over the dopant's orientations. It includes the free carriers' own effect. The bands below are at the undoped lattice, and the gap's further change is the undoped host's under this strain, in r²SCAN.", "known_error": "Against measured lattices, for 17 dopants in Si, Ge, diamond, GaAs, GaSb and two oxides, the median error in the strain over the dopants' density was 0.25 Å³, or 9%, with every sign right, which passed our check. In those oxides, Nb's in SrTiO₃ was 1% too large, and Sn's in In₂O₃ 37% too small. It has no layered host.", "mean_linear_strain_percent": -0.009, "by_axis_percent": {"across c": -0.11, "along c": 0.192}, "linear_strain_over_the_dopants'_density_ang3": -0.27, "gap's_further_change_eV": -0.011}, "bands": {"method": "Each method is a self-consistent run in VASP 6.6.1 (our patched build) on the structure above, with a Gaussian smearing of 0.08 eV and no spin–orbit coupling. Our own script unfolds its orbitals by projecting them on the host's Bloch states. A doped cell's band edge is where most of the weight of the host's edge state has gone, so the dopant's own states may lie in the gap beyond it. Where the dopant splits degenerate states, an edge or valley is the mean of those that fold onto one k-point of the cell. Changes are from the same cell with no dopant, and an edge's own shift is against the mean potential at the cores of the host's atoms beyond the dopant's neighbours. A share on an atom is that of the weight within all the atoms' spheres. Carriers count as free where over half of their orbital (or 35%, if that gives a whole number of them) lies on the host's few states nearest the edge, or nearly all on its nearest dozen, and the edge itself holds some. Two filled orbitals that share one such state evenly count as one. The plane waves reach 330 eV, with the PAW files Al_GW, Cd_GW, In_d_GW and P_GW. The undoped host's Fermi surface for that many carriers comes from fine k-meshes of its primitive cell, in the same method, at 0 K, and gives the rigid bands' values. The unfolded band's shift and slope at 4 pairs of k-points then give the values with the dopant, and those with the same carriers in a uniform background in its place. Those points lie away from the array's Bragg planes, on HSE06's surface for the nearest of 0.5, 1, 2 or 3 carriers in the cell. An ordered array also slows an orbital just by mixing in the host's states that it folds nearby, as a random alloy wouldn't. So the slope is divided by that which the same mixture of up to 14 of the nearest would have in the rigid bands. The Fermi level and the edges keep the array's repulsion between those states, except among nearly level ones, whose mean is taken. The optical mass is ne²/ε₀ωp², with ωp unscreened, so a measured plasma edge lies lower by about √ε∞. It has no enhancement by phonons. None of these functionals has the carriers' dynamical screening, which narrows a real doped crystal's gap, and only the hybrid has part of their exchange. The array folds host states near the valence edge onto each other, and the dopant's self-consistent potential mixes them. The scattering potential is the root-mean-square matrix element between those that first become nearly level, about 0.17 eV from the edge and 0.48 Å⁻¹ apart, times the cell's volume. Where a second band is nearly level at the same wavevector, the mean includes the element with it too, which may be zero by symmetry. In the Born approximation the rate of scattering between them goes as its square. It isn't a mobility, and says nothing of scattering between other states. It's left out where the dopant mixes them strongly with further levels.", "known_error": "The masses missed our check against measured plasma energies: for 10 pairs of host and dopant, HSE06's median error was 32%, and the meta-GGAs' 19 to 34%. In HSE06, Mo in In₂O₃ got no mass, and counts as a miss. P in Ge was within 1%, Sn in In₂O₃ about 10% too light, C in GaAs 45% too heavy, and Nb in SrTiO₃ 65% too light. Two labs' masses for Al in ZnO themselves differ by a factor of 1.8. The rise of the absorption edge, or of the Fermi level over the valence edge, missed our check: for 10 donors in oxides and GaN, HSE06's was always above the measured one, by a median of 0.24 eV, or 82%, and the meta-GGAs' by 0.23 to 0.29 eV. It had the right order in 39 of the 41 pairs of one lab's samples that differ by over 0.05 eV. The gap's narrowing by carriers missed our check: for Si in β-Ga₂O₃ and Zn in GaAs, HSE06 gave only about 12% of that inferred from measurements, and the meta-GGAs about 5%. In our tests on F in ZnO and Al in Si, a cutoff of 620 eV with finer grids moved the meta-GGAs' change of gap, Fermi level and mass by at most 1%. For Al in 54 atoms of Si, a finer k-mesh moved HSE06's by 3%, 1% and under 1%. The array's shape matters. For 147 dopants in two shapes of cell, scaled to one concentration, r²SCAN's change of gap differed by a median of 0.012 eV (28% of it), and for one in ten by over 0.04 eV, or more than its own size. Between two shapes of cell, for 120 donors and acceptors in r²SCAN, the dopant's effect on the Fermi level differed by a median of 0.006 eV (2% of its depth), and for one in ten by over 0.04 eV (9%). Its effect on the mass differed by under 4% of the mass for nine in ten.", "r²SCAN, a meta-GGA": {"k_mesh": "3×3×3, through Γ", "spin": "It was started with a moment, and lost it.", "outcome": "Each dopant gives 1 free hole to the host's valence band, or 3.4×10²⁰ cm⁻³.", "undoped_gap_eV": 1.919, "gap_change_eV": -0.041, "conduction_edge": {"shift_eV": 0.029, "weight_kept_percent": 99, "on_the_dopant_percent": 0.6}, "valence_edge": {"shift_eV": 0.07, "weight_kept_percent": 88, "on_the_dopant_percent": 3.3, "split_between": [{"shift_eV": -0.247, "weight_percent": 12}, {"shift_eV": 0.07, "weight_percent": 88}]}, "next_valleys": [{"band": "conduction", "at": "0.21 of the way from Γ to Z", "from_the_edge_when_undoped_eV": 0.133, "change_eV": 0.0}, {"band": "conduction", "at": "R", "from_the_edge_when_undoped_eV": 0.264, "change_eV": 0.0}], "free_holes": {"with_the_dopant": {"fermi_level_below_the_valence_edge_eV": 0.131, "fermi_level_below_the_conduction_edge_eV": 2.01, "optical_mass_in_electron_masses": 0.614, "unscreened_plasma_energy_eV": 0.874}, "undoped_in_a_uniform_background": {"gap_change_eV": 0.014, "fermi_level_below_the_valence_edge_eV": 0.151, "optical_mass_in_electron_masses": 0.585, "unscreened_plasma_energy_eV": 0.896}, "undoped_with_rigid_bands": {"fermi_level_below_the_valence_edge_eV": 0.151, "optical_mass_in_electron_masses": 0.583, "optical_mass_by_axis": {"across c": 0.535, "along c": 0.712}, "unscreened_plasma_energy_eV": 0.897, "states_at_the_fermi_level_per_eV_cm3": 4.2e+21}, "rigid_bands'_change_with_spin_orbit_coupling": {"fermi_level's_depth_eV": 0.024, "optical_mass_percent": 3}}, "band_at_the_fermi_surface": {"slope_over_the_undoped_band's": 0.95, "at_each_pair_of_k_points": [0.92, 0.96, 0.95, 0.95], "with_only_the_seven_nearest_put_down_to_the_array": 0.95, "with_the_array's_own_slowing": 0.71, "weight_kept_percent": 69, "on_the_dopant_percent": 5.0, "mostly_in_its_shell": "p", "on_the_replaced_atom_when_undoped_percent": 0.5}, "scattering_potential_for_holes_eV_ang3": 200.0, "notes": ["The mass with the dopant is rough, and may change much with the cell, since the band keeps only 69% of its weight at the sampled k-points."]}, "TASK, a meta-GGA made for band gaps": {"k_mesh": "3×3×3, through Γ", "spin": "It was started with a moment, and lost it.", "outcome": "Each dopant gives 1 free hole to the host's valence band, or 3.4×10²⁰ cm⁻³.", "undoped_gap_eV": 2.309, "gap_change_eV": -0.043, "conduction_edge": {"shift_eV": 0.032, "weight_kept_percent": 99, "on_the_dopant_percent": 0.6}, "valence_edge": {"shift_eV": 0.076, "weight_kept_percent": 88, "on_the_dopant_percent": 3.5, "split_between": [{"shift_eV": -0.26, "weight_percent": 12}, {"shift_eV": 0.076, "weight_percent": 87}]}, "next_valleys": [{"band": "conduction", "at": "0.21 of the way from Γ to Z", "from_the_edge_when_undoped_eV": 0.373, "change_eV": -0.003}, {"band": "conduction", "at": "R", "from_the_edge_when_undoped_eV": 0.367, "change_eV": -0.003}], "free_holes": {"with_the_dopant": {"fermi_level_below_the_valence_edge_eV": 0.133, "fermi_level_below_the_conduction_edge_eV": 2.399, "optical_mass_in_electron_masses": 0.612, "unscreened_plasma_energy_eV": 0.876}, "undoped_in_a_uniform_background": {"gap_change_eV": 0.01, "fermi_level_below_the_valence_edge_eV": 0.155, "optical_mass_in_electron_masses": 0.576, "unscreened_plasma_energy_eV": 0.902}, "undoped_with_rigid_bands": {"fermi_level_below_the_valence_edge_eV": 0.155, "optical_mass_in_electron_masses": 0.575, "optical_mass_by_axis": {"across c": 0.534, "along c": 0.677}, "unscreened_plasma_energy_eV": 0.903, "states_at_the_fermi_level_per_eV_cm3": 4.1e+21}}, "band_at_the_fermi_surface": {"slope_over_the_undoped_band's": 0.94, "at_each_pair_of_k_points": [0.94, 0.95, 0.94, 0.93], "with_only_the_seven_nearest_put_down_to_the_array": 0.94, "with_the_array's_own_slowing": 0.69, "weight_kept_percent": 68, "on_the_dopant_percent": 5.2, "mostly_in_its_shell": "p", "on_the_replaced_atom_when_undoped_percent": 0.5}, "scattering_potential_for_holes_eV_ang3": 210.0, "notes": ["The mass with the dopant is rough, and may change much with the cell, since the band keeps only 68% of its weight at the sampled k-points.", "This method puts another state lowest at the conduction edge's k-point than the others do, so its edge and its change of gap are that state's."]}, "LAK, a meta-GGA made for gaps and bonding": {"k_mesh": "3×3×3, through Γ", "spin": "It was started with a moment, and lost it.", "outcome": "Each dopant gives 1 free hole to the host's valence band, or 3.4×10²⁰ cm⁻³.", "undoped_gap_eV": 2.322, "gap_change_eV": -0.048, "conduction_edge": {"shift_eV": 0.029, "weight_kept_percent": 99, "on_the_dopant_percent": 0.6}, "valence_edge": {"shift_eV": 0.077, "weight_kept_percent": 85, "on_the_dopant_percent": 3.8, "split_between": [{"shift_eV": -0.22, "weight_percent": 14}, {"shift_eV": 0.078, "weight_percent": 85}]}, "next_valleys": [{"band": "conduction", "at": "0.21 of the way from Γ to Z", "from_the_edge_when_undoped_eV": 0.137, "change_eV": -0.001}, {"band": "conduction", "at": "R", "from_the_edge_when_undoped_eV": 0.323, "change_eV": -0.002}], "free_holes": {"with_the_dopant": {"fermi_level_below_the_valence_edge_eV": 0.119, "fermi_level_below_the_conduction_edge_eV": 2.393, "optical_mass_in_electron_masses": 0.675, "unscreened_plasma_energy_eV": 0.833}, "undoped_in_a_uniform_background": {"gap_change_eV": 0.012, "fermi_level_below_the_valence_edge_eV": 0.141, "optical_mass_in_electron_masses": 0.632, "unscreened_plasma_energy_eV": 0.862}, "undoped_with_rigid_bands": {"fermi_level_below_the_valence_edge_eV": 0.142, "optical_mass_in_electron_masses": 0.63, "optical_mass_by_axis": {"across c": 0.585, "along c": 0.746}, "unscreened_plasma_energy_eV": 0.863, "states_at_the_fermi_level_per_eV_cm3": 4.5e+21}}, "band_at_the_fermi_surface": {"slope_over_the_undoped_band's": 0.93, "at_each_pair_of_k_points": [0.91, 0.95, 0.93, 0.93], "with_only_the_seven_nearest_put_down_to_the_array": 0.94, "with_the_array's_own_slowing": 0.66, "weight_kept_percent": 63, "on_the_dopant_percent": 5.7, "mostly_in_its_shell": "p", "on_the_replaced_atom_when_undoped_percent": 0.5}, "notes": ["The mass with the dopant is rough, and may change much with the cell, since the band keeps only 63% of its weight at the sampled k-points."]}, "no_result": {"HSE06": "It wasn't run in this cell."}, "agreement": "The methods agree on the number of free carriers. At the undoped lattice the gap narrows in r²SCAN, TASK and LAK. Against the rigid bands', the optical mass changes by no more than 8% in r²SCAN, TASK and LAK."}, "run_times": ["PBEsol relaxation of a doped cell in VASP, 6 runs (64 atoms): 225 to 498 s each on 8 vCPUs (AMD EPYC, Intel Xeon).", "r²SCAN relaxation of a doped cell in VASP, 4 runs (64 to 128 atoms): 739 to 2,593 s each on 32 vCPUs (AMD EPYC, Intel Xeon).", "r²SCAN bands of the doped cell in VASP, 2 runs (128 atoms): 3,039 to 5,248 s each on 32 vCPUs (AMD EPYC, Intel Xeon).", "r²SCAN bands of the undoped cell in VASP (128 atoms): 3,022 s on 32 vCPUs (AMD EPYC).", "r²SCAN bands of the undoped cell with carriers in a uniform background in VASP (128 atoms): 2,655 s on 32 vCPUs (AMD EPYC).", "TASK bands of the doped cell in VASP (128 atoms): 5,125 s on 32 vCPUs (AMD EPYC).", "TASK bands of the undoped cell in VASP (128 atoms): 3,083 s on 32 vCPUs (Intel Xeon).", "TASK bands of the undoped cell with carriers in a uniform background in VASP (128 atoms): 1,816 s on 32 vCPUs (AMD EPYC).", "LAK bands of the doped cell in VASP (128 atoms): 5,106 s on 32 vCPUs (Intel Xeon).", "LAK bands of the undoped cell in VASP (128 atoms): 2,496 s on 32 vCPUs (AMD EPYC).", "LAK bands of the undoped cell with carriers in a uniform background in VASP (128 atoms): 2,247 s on 32 vCPUs (Intel Xeon).", "r²SCAN stress of the doped cell in VASP (128 atoms): 4,937 s on 32 vCPUs (AMD EPYC).", "r²SCAN stress of the undoped cell in VASP (128 atoms): 1,958 s on 32 vCPUs (AMD EPYC)."]}